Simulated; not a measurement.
{"formula": "LaMgMnSi2", "space_group": "I-4m2", "property": "magnetic ground state among collinear orders", "method": {"name": "r²SCAN", "program": "dft", "known_error": "On metals of V to Ni other than oxides and halides in our tests, it told rightly whether a magnet has a net moment or is an antiferromagnet in 82 of 96, made strong magnets' net moments 14% too large on average, and gave moments to 13 of 22 that have no magnetic order. Its competing phases and elements may have used any of our builds. Put on one zero, their energies agreed within 0.13 meV per atom in nine of ten, but about one magnetic run in fifty ended in another state."}, "notes": ["The moments are spins alone, and a site's is that within a sphere whose radius is about 0.4 of its atom's shortest bond.", "Moments that are too large can reverse the polarisation's sign, as they do in iron.", "In our tests r²SCAN made most magnetic metals' net moments too large, a few by over half. A weak moment can be several times too large, and even a large one may not be real."], "caution": "Some of these results are doubtful; see the notes after them.", "values": {"magnetic_order": "ferromagnetic", "kind_of_order_is_decided_in_this_method": true, "net_moment_μB_per_formula_unit": 3.57, "magnetisation_T": 0.42, "site_moments_μB": {"La": -0.06, "Mg": -0.03, "Mn": 3.76, "Si": -0.06}, "spin_polarisation_at_fermi_level_percent": -28, "list_of_orders": [{"order": "parallel spins", "energy_meV_per_magnetic_atom": 0}, {"order": "spins opposed in 1/4 of the Mn–Mn pairs at 4.26 Å and 1/4 at 6.27 Å", "energy_meV_per_magnetic_atom": 62}, {"order": "spins opposed in half of the Mn–Mn pairs at 4.26 Å and half at 6.27 Å", "energy_meV_per_magnetic_atom": 108}, {"order": "spins opposed in none of the Mn–Mn pairs at 4.26 Å and all at 6.27 Å", "energy_meV_per_magnetic_atom": 130}, {"order": "spins opposed in all of the Mn–Mn pairs at 4.26 Å and half at 6.27 Å", "energy_meV_per_magnetic_atom": 140}]}, "structure": {"cell": {"a": 4.26, "c": 10.998}, "sites": [["La", "2a", 0, 0, 0], ["Mg", "2c", 0, 0.5, 0.25], ["Mn", "2d", 0, 0.5, 0.75], ["Si", "4e", 0, 0, 0.3889]], "relaxed_in": "r²SCAN", "starting_structure": "a calculated one from the Open Quantum Materials Database"}, "ground_state": {"method": "r²SCAN", "program": "dft", "energy_above_hull_meV_per_atom": 21}, "notes_on_the_results": {"notes": ["By their coarse meshes of k-points, the list's energies can be several meV off.", "The polarisation is averaged over about 0.1 eV, and is negative since it favours the minority spin.", "This is the lowest state found from five collinear starts. The list's distances and energies, per Mn, are from rougher runs with fewer k-points, on the structure relaxed from parallel spins. With the two compared states relaxed and with the full k-points, the best other state of short period (spins opposed in half of the pairs at 4.26 Å and half at 6.27 Å) lies 101 meV per Mn higher. An order that turns over less often, as with two layers up and two down, or unevenly, as with one spin in four, lies closer to parallel spins, at +56 meV per Mn with the full k-points, but isn't counted as the best other state."]}}